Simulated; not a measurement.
{"property": "hyperfine couplings of a paramagnetic defect, as ESR and ENDOR would see them", "host": "α-Al₂O₃", "formula": "Al2O3", "defect": "Be on a site of Al", "symbol": "Be_Al", "charge": 2, "spin_S": "3/2", "method": "Every coupling is calculated by DFT, and not measured, in the plane-wave PAW program VASP 6.6.1 (a patched build), with the tensors as in Szász, Hornos, Marsman and Gali (Phys. Rev. B 88, 075202). Each is under its method's name: the screened hybrid HSE06; DD-PBE0, an unscreened hybrid with a share of 1/ε∞ = 0.322 of exact exchange (with ε∞ from r²SCAN in our DFT code); the meta-GGA r²SCAN; or the GGA PBEsol. With less exact exchange a trapped carrier tends to spread further. The cell has 190 sites, on r²SCAN's lattice from our DFT code, with the Γ point alone, a cutoff of 400 eV and the PAW files Al_GW, Be_sv and O. The starting structure and the spin came from an earlier search over sites, shapes and spins, in r²SCAN and HSE06 in our DFT code. HSE06 relaxed it at that spin, aiming at forces under 0.05 eV/Å. Each method was then made self-consistent at that one structure and spin, from HSE06's orbitals. The contact term includes VASP's perturbative term for the core's polarisation at O, which VASP finds with a GGA's potential in every method. It leaves out the frozen core's polarisation at Al. No zero-field splitting is given, since this method can't give one for spins on heavier atoms or on separate anions. The calculation is scalar-relativistic, with no spin–orbit coupling, and so has no g shift and no orbital term. It has no vibrations either. Nuclear spins, moments and abundances are from EasySpin's table, after Stone (IAEA INDC(NDS)-0658 and 0650).", "lab_check": "For nuclei other than transition-metal guests' own, the method passed its check against 73 measured couplings of 45 centres: HSE06's median error in a coupling's size was 7%, with 65 within 30%. DD-PBE0's was 7%, r²SCAN's 10% and PBEsol's 19%. HSE06's median error in 16 measured quadrupole couplings' sizes was 8%, and 58 of 71 centres had the point group of their source's model. Signs weren't checked, and many of the measured values were read from abstracts or from others' tables. Another 8 measured centres have no finished calculation.", "known_error": "In tests in HSE06 on a few centres, the largest coupling of the atom with the most spin changed by up to 7% in a cell twice as large (5 centres, in SiC, AlN, Si₃N₄ and HfO₂), by up to 3% with a higher cutoff and finer grids (9 centres), and by under 1% when relaxed further (10). In the first two of those tests, weaker couplings changed by up to 11% and 6%. All of those were at the Γ point. For five more centres in smaller cells of InGaZnO₄, In₂O₃ and ZnO, three of them at a mean-value point, the higher cutoff and finer grids changed none by over 4%. In narrower gaps the spin reaches further, and the errors are larger: for Se⁺ in Si, in PBEsol, 512 sites on a mesh changed the nearest Si's coupling by about 20%, and a weaker one by over a factor of two. Each PAW file was tested on a few small radicals or free ions, against all-electron X2C in PySCF in the same functional, with the coupling's operator by our own code. Each isotope below has VASP's error in a for the worst test with s-like spin, and for the worst with pure p or d spin, whose a comes from polarisation alone, where there was such a test. Those errors are percentages of the all-electron HSE06 value, and a positive one lies on the side away from zero. With p or d spin, much of r²SCAN's and PBEsol's difference from HSE06 in a is this error in the core's treatment, so b and the atoms' spins compare the functionals more fairly. The field gradients weren't tested in that way. Quadrupole couplings of B, Zn, Ga, Ge and In may be somewhat off. Searching 61 defects again, with three times the random moves, found a lower state at 7 of their 183 stable charges (4%).", "definitions": "Couplings are for H = S·A·I, with the state's whole spin S, and include the sign of the isotope's magnetic moment. The isotropic part a is the contact term. The axial part b is half of the dipolar principal value of largest size, so an axial tensor has a + 2b along its axis and a − b across it. At g = 2, 28.0 MHz splits a line by 1 mT. Vzz is the electric field gradient's principal value of largest size, and η is |Vxx − Vyy|/|Vzz|. In the methods other than HSE06, b and Vzz are from the principal values whose axes lie nearest to HSE06's. An atom's spin is the net spin, in electrons, of all the space that is nearer to it than to any other atom, so a vacancy's is shared among its neighbours. The parts by angular momentum are those within its PAW sphere, which misses much of a diffuse orbital and can take in some of a neighbour's. Places are in Å from the defect's middle. They and the axes are in the Cartesian frame of the primitive cell below. A small v is a vacancy.", "notes": ["Another state, with Sz = 1/2, was relaxed too, and in HSE06 lies 0.02 eV above this one. That one has opposed spins, and so is a mixture of spin states, whose own energies usually lie further apart.", "The quadrupole coupling of Al may be somewhat too small, through its PAW file.", "The quadrupole coupling of Be may be somewhat too large, through its PAW file.", "In r²SCAN the a of Be is a little rough. "], "structure_in_HSE06": {"in_words": "One Be lies 0.87 Å from a 6-fold site of Al, with 3 O at 1.58 Å.", "atoms_as_element_x_y_z_spin": ["Be 0.00 0.00 0.00 0.00", "O 0.87 -1.32 -0.05 0.04", "O 0.71 1.41 -0.05 0.04", "O -1.58 -0.09 -0.04 0.04", "O -0.81 -1.32 -2.38 0.78", "O -0.74 1.37 -2.39 0.78", "O 1.55 -0.04 -2.39 0.78"]}, "spin_on_all_atoms_by_element": {"HSE06": {"Al": -0.06, "Be": -0.01, "O": 3.06}, "DD-PBE0": {"Al": -0.06, "Be": -0.01, "O": 3.07}, "r²SCAN": {"Al": -0.06, "Be": -0.01, "O": 3.06}, "PBEsol": {"Al": -0.03, "Be": 0.0, "O": 3.03}}, "isotopes": {"⁹Be": {"I": "3/2", "γ/2π_MHz/T": -5.983, "Q_barn": 0.0529, "natural_abundance_percent": 100.0, "tests_on_radicals": {"with s-like spin": {"all_electron_a_in_HSE06_MHz": -180, "VASP's_error_percent": {"HSE06": 0, "r²SCAN": -8, "PBEsol": 1}}, "VASP's_error_in_b_in_HSE06_percent": -4}}, "¹⁷O": {"I": "5/2", "γ/2π_MHz/T": -5.774, "Q_barn": -0.0256, "natural_abundance_percent": 0.038, "tests_on_radicals": {"with s-like spin": {"all_electron_a_in_HSE06_MHz": -275, "VASP's_error_percent": {"HSE06": 3, "r²SCAN": 15, "PBEsol": 6}}, "with pure p spin": {"all_electron_a_in_HSE06_MHz": -58.8, "VASP's_error_percent": {"HSE06": 5, "r²SCAN": 69, "PBEsol": 19}}, "VASP's_error_in_b_in_HSE06_percent": 2}}, "²⁷Al": {"I": "5/2", "γ/2π_MHz/T": 11.103, "Q_barn": 0.1466, "natural_abundance_percent": 100.0, "tests_on_radicals": {"with s-like spin": {"all_electron_a_in_HSE06_MHz": 640, "VASP's_error_percent": {"HSE06": -1, "r²SCAN": -5, "PBEsol": 0}}, "with pure p spin": {"all_electron_a_in_HSE06_MHz": -118, "VASP's_error_percent": {"HSE06": 4, "r²SCAN": 11, "PBEsol": -4}}, "VASP's_error_in_b_in_HSE06_percent": 0}}}, "about_the_shells": "No symmetry was imposed on the runs. The approximate point group has those of the crystal's operations that keep the nearby atoms within 0.07 Å (0.2 Å in a flexible network, if its bonds match), and the main spins and their couplings within 15%, in HSE06 or on a mesh if one was run. Spins and tensors are averaged over it, since the supercell and its k-point often have less symmetry than the defect. Where they split like nuclei by more than that, the group found is too low. A shell is the nuclei of one element that lie about as far from the defect's middle and whose principal values match within about 5% of the largest, by symmetry or by chance. Its values are their mean, and its place, neighbours and axis are those of one of them. Only the defect's own atoms, those with the most spin and the most strongly coupled are given, and none that lies nearly as close to the defect's image in the next cell. The values are for one frozen structure, whose spin can be gathered on fewer atoms than ESR finds. A real centre that hops or tunnels between like distortions shows their average, and one on another of the host's sites may differ.", "approximate_point_group": "C3", "shells": [{"nucleus": "⁹Be", "count": 1, "role": "the defect's own", "place_Å": "0.00 0.00 0.00", "from_the_nearest_atom_with_the_most_spin_Å": 2.84, "neighbours": "3 O at 1.58 Å", "spin_on_each_atom": {"HSE06": -0.005, "DD-PBE0": -0.005, "r²SCAN": -0.005, "PBEsol": -0.003}, "spin_in_its_sphere_in_HSE06": {"s": -0.001, "p": -0.003}, "isotropic_a_MHz": {"HSE06": 0.25, "DD-PBE0": 0.25, "r²SCAN": 0.25, "PBEsol": 0.24}, "axial_b_MHz": {"HSE06": -0.18, "DD-PBE0": -0.2, "r²SCAN": -0.15, "PBEsol": -0.13}, "principal_values_in_HSE06_MHz": [0.43, 0.43, -0.12], "axis_of_b_in_HSE06": "0.00 0.00 1.00", "quadrupole_coupling_eQVzz/h_MHz": {"HSE06": 2.18, "DD-PBE0": 2.19, "r²SCAN": 2.09, "PBEsol": 2.08}, "η_in_HSE06": 0.0}, {"nucleus": "¹⁷O", "count": 3, "role": "the one with the most spin in HSE06", "place_Å": "1.55 -0.04 -2.39", "neighbours": "3 Al at 1.89 to 2.00 Å", "spin_on_each_atom": {"HSE06": 0.781, "DD-PBE0": 0.822, "r²SCAN": 0.7, "PBEsol": 0.598}, "spin_in_its_sphere_in_HSE06": {"s": 0.012, "p": 0.643}, "isotropic_a_MHz": {"HSE06": -18.0, "DD-PBE0": -20.4, "r²SCAN": -30.5, "PBEsol": -8.88}, "core's_part_of_a_in_HSE06_MHz": 34.2, "axial_b_MHz": {"HSE06": -39.5, "DD-PBE0": -41.6, "r²SCAN": -35.2, "PBEsol": -28.0}, "principal_values_in_HSE06_MHz": [-97.0, 22.7, 20.4], "axis_of_b_in_HSE06": "-0.49 0.37 0.79", "quadrupole_coupling_eQVzz/h_MHz": {"HSE06": -12.3, "DD-PBE0": -13.2, "r²SCAN": -10.4, "PBEsol": -7.57}, "η_in_HSE06": 0.14}, {"nucleus": "¹⁷O", "count": 3, "place_Å": "3.08 0.10 -4.33", "from_the_nearest_atom_with_the_most_spin_Å": 2.47, "neighbours": "4 Al at 1.87 to 2.03 Å", "spin_on_each_atom": {"HSE06": 0.141, "DD-PBE0": 0.12, "r²SCAN": 0.16, "PBEsol": 0.169}, "spin_in_its_sphere_in_HSE06": {"s": 0.004, "p": 0.125}, "isotropic_a_MHz": {"HSE06": -6.73, "DD-PBE0": -7.1, "r²SCAN": -8.73, "PBEsol": -4.21}, "core's_part_of_a_in_HSE06_MHz": 6.84, "axial_b_MHz": {"HSE06": -8.24, "DD-PBE0": -7.16, "r²SCAN": -9.11, "PBEsol": -9.15}, "principal_values_in_HSE06_MHz": [-23.2, 1.55, 1.46], "axis_of_b_in_HSE06": "-0.62 -0.15 0.77", "quadrupole_coupling_eQVzz/h_MHz": {"HSE06": -1.02, "DD-PBE0": -0.94, "r²SCAN": -1.18, "PBEsol": -1.27}, "η_in_HSE06": 0.88}, {"nucleus": "²⁷Al", "count": 1, "place_Å": "0.00 0.00 -3.64", "from_the_nearest_atom_with_the_most_spin_Å": 2.0, "neighbours": "6 O at 1.83 to 2.00 Å", "spin_on_each_atom": {"HSE06": -0.016, "DD-PBE0": -0.016, "r²SCAN": -0.016, "PBEsol": -0.012}, "spin_in_its_sphere_in_HSE06": {"s": -0.004, "p": -0.009, "d": -0.004}, "isotropic_a_MHz": {"HSE06": -12.6, "DD-PBE0": -13.0, "r²SCAN": -11.9, "PBEsol": -10.9}, "axial_b_MHz": {"HSE06": -0.04, "DD-PBE0": -0.05, "r²SCAN": -0.04, "PBEsol": 0.01}, "principal_values_in_HSE06_MHz": [-12.7, -12.6, -12.6], "quadrupole_coupling_eQVzz/h_MHz": {"HSE06": 6.53, "DD-PBE0": 6.76, "r²SCAN": 5.86, "PBEsol": 5.66}, "η_in_HSE06": 0.0}, {"nucleus": "²⁷Al", "count": 3, "place_Å": "0.05 -2.85 -3.09", "from_the_nearest_atom_with_the_most_spin_Å": 1.9, "neighbours": "6 O at 1.83 to 2.00 Å", "spin_on_each_atom": {"HSE06": -0.008, "DD-PBE0": -0.009, "r²SCAN": -0.007, "PBEsol": -0.004}, "spin_in_its_sphere_in_HSE06": {"s": -0.003, "p": -0.005, "d": -0.001}, "isotropic_a_MHz": {"HSE06": -8.27, "DD-PBE0": -8.38, "r²SCAN": -7.57, "PBEsol": -6.54}, "axial_b_MHz": {"HSE06": 0.48, "DD-PBE0": 0.5, "r²SCAN": 0.39, "PBEsol": 0.35}, "principal_values_in_HSE06_MHz": [-8.93, -8.56, -7.31], "axis_of_b_in_HSE06": "-0.15 0.91 0.38", "quadrupole_coupling_eQVzz/h_MHz": {"HSE06": -2.6, "DD-PBE0": -2.78, "r²SCAN": -2.25, "PBEsol": -2.12}, "η_in_HSE06": 0.05}, {"nucleus": "²⁷Al", "count": 3, "place_Å": "2.38 -1.40 -1.30", "from_the_nearest_atom_with_the_most_spin_Å": 1.92, "neighbours": "6 O at 1.85 to 1.97 Å", "spin_on_each_atom": {"HSE06": -0.005, "DD-PBE0": -0.006, "r²SCAN": -0.006, "PBEsol": -0.003}, "spin_in_its_sphere_in_HSE06": {"s": -0.002, "p": -0.004, "d": -0.001}, "isotropic_a_MHz": {"HSE06": -5.56, "DD-PBE0": -5.71, "r²SCAN": -5.51, "PBEsol": -4.84}, "axial_b_MHz": {"HSE06": 0.42, "DD-PBE0": 0.44, "r²SCAN": 0.34, "PBEsol": 0.31}, "principal_values_in_HSE06_MHz": [-6.12, -5.84, -4.72], "axis_of_b_in_HSE06": "0.63 -0.58 0.52", "quadrupole_coupling_eQVzz/h_MHz": {"HSE06": -3.13, "DD-PBE0": -3.27, "r²SCAN": -2.77, "PBEsol": -2.49}, "η_in_HSE06": 0.98}, {"nucleus": "¹⁷O", "count": 3, "place_Å": "0.87 -1.32 -0.05", "from_the_nearest_atom_with_the_most_spin_Å": 2.76, "neighbours": "1 Be at 1.58 Å and 3 Al at 1.88 to 2.05 Å", "spin_on_each_atom": {"HSE06": 0.035, "DD-PBE0": 0.031, "r²SCAN": 0.044, "PBEsol": 0.049}, "spin_in_its_sphere_in_HSE06": {"s": 0.001, "p": 0.032}, "isotropic_a_MHz": {"HSE06": -1.48, "DD-PBE0": -1.72, "r²SCAN": -1.99, "PBEsol": -0.63}, "core's_part_of_a_in_HSE06_MHz": 1.76, "axial_b_MHz": {"HSE06": -1.92, "DD-PBE0": -1.75, "r²SCAN": -2.29, "PBEsol": -2.29}, "principal_values_in_HSE06_MHz": [-5.32, 0.85, 0.02], "axis_of_b_in_HSE06": "0.31 -0.16 0.94", "quadrupole_coupling_eQVzz/h_MHz": {"HSE06": 1.67, "DD-PBE0": 1.7, "r²SCAN": 1.51, "PBEsol": 1.38}, "η_in_HSE06": 0.54}, {"nucleus": "²⁷Al", "count": 3, "place_Å": "4.77 -0.01 -3.50", "from_the_nearest_atom_with_the_most_spin_Å": 3.41, "neighbours": "6 O at 1.85 to 1.97 Å", "spin_on_each_atom": {"HSE06": 0.0, "DD-PBE0": -0.001, "r²SCAN": -0.001, "PBEsol": 0.0}, "spin_in_its_sphere_in_HSE06": {"s": -0.001, "p": -0.001}, "isotropic_a_MHz": {"HSE06": -1.63, "DD-PBE0": -1.47, "r²SCAN": -1.86, "PBEsol": -1.65}, "axial_b_MHz": {"HSE06": 0.21, "DD-PBE0": 0.2, "r²SCAN": 0.2, "PBEsol": 0.22}, "principal_values_in_HSE06_MHz": [-1.91, -1.77, -1.22], "axis_of_b_in_HSE06": "1.00 -0.01 -0.04", "quadrupole_coupling_eQVzz/h_MHz": {"HSE06": 1.95, "DD-PBE0": 1.96, "r²SCAN": 1.84, "PBEsol": 1.8}, "η_in_HSE06": 0.68}], "agreement_between_methods": {"about": "Each is against HSE06. The overlap is 1 − Σ|s − s′|/Σ(|s| + |s′|) over all atoms, and is 1 where their spins are the same. The counts and the mean are over the shells above that have a principal value of 5 MHz or more in HSE06, and the mean is of the changes' sizes, in the principal value whose axis lies nearest to that of HSE06's largest.", "DD-PBE0": {"overlap_of_the_atoms'_spins": 0.96, "shells_with_the_same_sign_of_a": "6 of 6", "same_strongest_shell": true, "mean_change_in_the_largest_principal_value_percent": 4}, "r²SCAN": {"overlap_of_the_atoms'_spins": 0.92, "shells_with_the_same_sign_of_a": "6 of 6", "same_strongest_shell": true, "mean_change_in_the_largest_principal_value_percent": 10}, "PBEsol": {"overlap_of_the_atoms'_spins": 0.82, "shells_with_the_same_sign_of_a": "6 of 6", "same_strongest_shell": true, "mean_change_in_the_largest_principal_value_percent": 15}}, "host_crystal": {"space_group": "R-3c", "primitive_cell_Å": ["-4.7596 0.0000 0.0000", "2.3798 -4.1219 0.0000", "-2.3798 1.3740 4.3321"], "supercell_matrix": [[-2, -3, -1], [0, 2, -1], [3, 0, -1]], "nearest_image_Å": 12.7}, "run_times": ["a rough start in PBEsol or PBEsol+U, an HSE06 relaxation, and the couplings in HSE06 and then in the three other methods, in VASP (190 atoms): 12,071 s on 16 vCPUs (AMD EPYC).", "a rough start in PBEsol or PBEsol+U and an HSE06 relaxation of the other state, in VASP (190 atoms): 4,858 s on 16 vCPUs (AMD EPYC)."]}